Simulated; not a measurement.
{"formula": "CsRbSiO3", "space_group": "C2/m", "property": "orbital make-up of the electronic states", "method": {"name": "r²SCAN, with Löwdin's projections of the states", "program": "our DFT code", "known_error": "In our tests on 61 crystals, our DFT code and VASP agreed within 0.05 eV on a centre and 1 point on a share nine times in ten, but another choice of orbitals often changes a share by 10 to 60% of itself, and typically moves a centre by 0.1 eV, or by 0.3 for an early metal's d and 0.7 for a metal's p."}, "notes": ["Our DFT code projects the states on free atoms' orbitals, made orthogonal by Löwdin's method, and our own script averages over energy, so counts and shares are approximate.", "A shell's centre is the mean energy of the middle 80% of its filled states, over all its element's atoms, and its marks are the means around their 10% and 90% points. Its count includes its share of the bonds, so a formally empty shell has one too.", "What a shell has below the lowest energy that is counted, as in the 2s bands of N, O and F, is left out, so its count can be short.", "Energies are from the valence-band top, and states are counted down to −12 eV, or −17 for Cs 5p and Rb 4p. A shell may have gaps between its marks, so its centre is a mean and needn't be a level. Weight in a distant band can pull a mark far out, and the centre too.", "The shares of the highest filled and the lowest empty state are means over any states that are degenerate with them. Those within 0.3 eV can differ, since a flatter band nearby can outweigh that state.", "The empty d shell of Cs isn't projected on, so the other atoms' shares take in part of that weight.", "These states are calculated without spin–orbit coupling, which would split Cs 5p and Rb 4p.", "The remaining notes are on the crystal's structure and ground state.", "The gap in r²SCAN is typically 20 to 30% too narrow, by our tests."], "caution": "Some of these results are doubtful; see the notes after them.", "structure": {"cell": {"a": 11.723, "b": 6.134, "c": 8.411, "beta": 128.94}, "sites": [["Cs", "4i", 0.192, 0, 0.7935], ["Rb", "4i", 0.4367, 0, 0.6601], ["Si", "4i", 0.1165, 0, 0.1767], ["O", "4g", 0, 0.1951, 0], ["O", "4i", 0.119, 0, 0.3683], ["O", "4i", 0.2719, 0, 0.2252]], "relaxed_in": "r²SCAN", "starting_structure": "a calculated one from the Open Quantum Materials Database"}, "values": {"filled_shells": {"Cs 5p": {"electrons_per_atom": 5.9, "centre_eV": -7.0, "lower_mark_eV": -7.3, "upper_mark_eV": -6.3}, "Rb 4p": {"electrons_per_atom": 6.0, "centre_eV": -9.43, "lower_mark_eV": -9.7, "upper_mark_eV": -9.2}, "Si 3p": {"electrons_per_atom": 1.0, "centre_eV": -3.51, "lower_mark_eV": -5.9, "upper_mark_eV": -1.3}, "O 2p": {"electrons_per_atom": 5.2, "centre_eV": -1.97, "lower_mark_eV": -5.2, "upper_mark_eV": -0.3}}, "shares_within_0.3_eV_of_the_valence_band_top_percent": {"O 2p": 96, "the rest": 3}, "shares_within_0.3_eV_of_the_conduction_band_bottom_percent": {"O 2p": 2, "the rest": 98}, "shares_of_the_highest_filled_state_percent": {"O 2p": 96, "the rest": 4}, "shares_of_the_lowest_empty_state_percent": {"O 2p": 1, "the rest": 99}}, "ground_state": {"method": "r²SCAN", "program": "our DFT code", "energy_above_hull_meV_per_atom": 16, "magnetic_order": "none"}, "notes_on_the_results": {"notes": ["The highest energy at which Cs 5p holds most of the states is −6.66 eV, and the next band begins 0.40 eV above that. The highest energy at which Rb 4p holds most of the states is −9.31 eV, and the next band begins 1.90 eV above that.", "The rest of the states lies in shells that aren't named, such as most elements' outer s, or in no orbital, as between the atoms. At the conduction-band bottom it is so large that the named shells are a poor description. Most metals' empty p shells aren't projected on, so their neighbours' counts and shares take in part of that weight."]}, "run_times": {"this_property": ["Our DFT code, r²SCAN single point with density of states (12 atoms, 5×5×5 k-mesh, 11×11×11 k-mesh for the density of states): 42 s on 16 vCPUs (Intel Xeon)."]}}